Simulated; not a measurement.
{"step": "MoO(H2O)(NH2)* → MoO(NH2)* + H2O*", "face": "β-Mo₂N(001)", "about": "Part of a network of reactions for the thermal atomic layer deposition of Mo2N on itself. The slab was cut from the crystal at rev-vdW-DF2's lattice (a = 4.244, c = 7.987 Å), and is 10.3 Å thick, with its lowest 67% of atoms held and Mo and N outermost. In rev-vdW-DF2 it had the lowest surface energy of 12 endings with the film's own formula, of 8 low-index faces that aren't polar, each in its smallest cell. In rev-vdW-DF2's tests of this slab with Cl, CO and an adatom, a finer k-mesh than the energies' moved an energy of adsorption by up to 0.03 eV (1.3%), a wider cell (where the site was the same) by 0.01 eV (0.4%), and more held layers by 0.01 eV (0.6%), where the percentages are of those energies' mean size. In rev-vdW-DF2 3.5% of the bulk crystal's phonon modes are imaginary, down to 125i cm⁻¹, so it may distort, though this slab didn't. By that functional's static energies this ending would take up more N wherever the film is stable, so a lone fragment here binds to a face that would probably be partly covered. Vibrations are taken on a rigid slab, so by the reduced mass the stretch of a bond to one of its N, other than H's, can be a quarter or more too low. The film is taken to be this form of the crystal, though it may grow in another, or be amorphous.", "method": "Plane-wave PAW DFT in our DFT code. rev-vdW-DF2 made the structures and vibrations, from starts that learned potentials proposed, and r²SCAN+rVV10, optB88-vdW and RPBE are single points on those structures. optB88-vdW is close kin to rev-vdW-DF2, so their agreement shows little, and RPBE has no dispersion, so it binds large fragments too weakly. A star marks what is adsorbed. Each fragment is alone in its cell on a clean face, where a film that grows is crowded and rough. Energies are electronic, with no zero-point energy unless they say so. The slab is Mo72N36, with its lowest 72 atoms held, in a cell of 1.08 nm² by 27.5 Å, with a dipole correction. Its k-mesh is 2×2 shifted for structures and 3×3 shifted for energies, which are extrapolated from a Gaussian smearing of 0.2 eV. Each energy had a search for lower electronic states. rev-vdW-DF2's also tested for a magnet, and the other methods have spin only where it found one. Wavenumbers are with the slab held still, so by the reduced mass the stretch of a bond to one of its atoms is too low, by up to about half where that atom is much the lighter. Reactants and products are each at their lowest found, and apart, from runs that aren't among those timed here. Atoms count as bonded within 1.22 times the sum of their covalent radii plus 0.1 Å, and hollows of different stacking aren't told apart.", "search": "The learned potential PET-MAD began 18 scans and 40 guesses with the bonds half made, and refined the lowest, which it also tried at 24 other places. Another learned potential climbed from 32 copies of the lowest tops. DFT tried 4 of the lowest paths, and a lower one may exist. Moves between sites and conformers are taken to be faster than the step. One calculator jumped between all these structures, which is the likely cause of any warning on its trajectory's energy.", "known_errors": ["Against 15 barriers of small molecules on Ru, Rh, Ir and NiAl, derived from measurements (three are those of functionals that match molecular beams, one of them RPBE), the mean absolute error was 0.41 eV (46% of the mean size) in rev-vdW-DF2, 0.50 (55%) in r²SCAN+rVV10, 0.35 (39%) in optB88-vdW and 0.16 (18%) in RPBE. On average rev-vdW-DF2 put the 7 from the gas 0.56 eV (77%) too low, the 5 splittings on the surface 0.29 eV (31%) too low and the 3 recombinations 0.28 eV (22%) too high. In rev-vdW-DF2, 29 differences between them of over 0.2 eV (0.87 on average) were 58% off, and 86% had the right sign. So rev-vdW-DF2 missed our pass mark (0.2 eV and 25%, with differences under 50% off and 85% right in sign). RPBE met it. Trends between faces are barely tested. No measured case had a halogen, a precursor or a large ligand, or was on Mo or a silicide.", "In all 26 whole reactions that were checked against tabulated enthalpies (of metal halides, carbonyls and RuO₄), all four methods put the way from the gaseous precursor to the film too far uphill, by a mean 1.6 to 1.9 eV a molecule (47% to 57% of the mean size). Their spread doesn't show this error, and how it's shared among the steps is unknown.", "A random 162 steps were searched again on PET-MAD alone, about three times as hard and from another seed. In rev-vdW-DF2 its top was over 0.1 eV lower (about 14% of a typical barrier) in 24, and that much higher in 11. Only 10 of the lower ones were converged saddles that lead to the products, and those were at most 0.5 eV lower.", "As a test of the program alone, VASP made r²SCAN+rVV10 single points on the same structures for 1099 steps of smaller fragments without spin. Its barriers differed from our DFT code's by a mean 0.004 eV (0.6% of their mean size), and by at most 0.03."], "outcome": "The top is a saddle that was converged on DFT's forces, with a negative curvature along its mode. DFT relaxations from its two sides gave the structures before and after it. Those could stop at 0.05 eV/Å, so either may be a shelf and no true minimum. The saddle's mode hardly changes the reacting Mo–O distance, so it's mainly another motion, such as a turn, a slide or an approach to the slab.", "top_above_the_reactants_eV": {"rev-vdW-DF2": 0.36, "r²SCAN+rVV10": 0.4, "optB88-vdW": 0.34, "RPBE": 0.32, "range": "0.08 eV, 23% of their mean size (0.06 eV without RPBE)"}, "reaction_energy_eV": {"rev-vdW-DF2": -0.08, "r²SCAN+rVV10": -0.04, "optB88-vdW": -0.09, "RPBE": 0.01, "range": "0.10 eV, of values near zero (0.05 eV without RPBE)", "signs": "too near zero to tell"}, "rates": {"about": "By transition-state theory, at kT/h over the highest in free energy of the top and the two sides, with no tunnelling, diffusion or count of equivalent paths. Where two fragments meet, a constant is per site, and is to be multiplied by both coverages. The adsorbate's atoms vibrate harmonically on a rigid slab, with imaginary modes and those under 50 cm⁻¹ raised to that, which understates the entropy of what is loosely bound.", "°C": [200, 300, 400], "forward": {"rev-vdW-DF2_zero_point_change_to_the_top_eV": -0.05, "rev-vdW-DF2_prefactor_over_the_top_at_300_°C_per_s": "1.4e+13", "log10_rate_constant_per_s": {"rev-vdW-DF2": [9.8, 10.4, 10.8], "r²SCAN+rVV10": [9.3, 10.0, 10.5], "optB88-vdW": [10.0, 10.6, 11.0], "RPBE": [10.1, 10.7, 11.1], "range": [0.8, 0.7, 0.6], "range_without_RPBE": [0.7, 0.6, 0.5]}}, "backward": {"rev-vdW-DF2_zero_point_change_to_the_top_eV": -0.03, "rev-vdW-DF2_prefactor_over_the_top_at_300_°C_per_s": "8.5e+12", "log10_rate_constant_per_s": {"rev-vdW-DF2": [8.5, 9.3, 9.9], "r²SCAN+rVV10": [8.5, 9.3, 9.9], "optB88-vdW": [8.6, 9.4, 10.0], "RPBE": [9.9, 10.5, 10.9], "range": [1.4, 1.2, 1.0], "range_without_RPBE": [0.1, 0.1, 0.1]}}}, "in_rev-vdW-DF2": {"apart": {"MoO(H2O)(NH2)*": "Mo to 4 Mo; N to 1 Mo; O to 1 Mo", "MoO(NH2)*": "Mo to 4 Mo; N to 1 Mo; O to 1 Mo", "H2O*": "O to 1 Mo"}, "along_the_path": {"before": {"eV_against_the_top_on_the_structures_mesh": -0.35, "parting_Mo1–O5_Å": 2.31, "bonded": "Mo to 4 Mo; N to 1 Mo; O to 1 Mo"}, "top": {"eV_against_the_top_on_the_structures_mesh": 0.0, "parting_Mo1–O5_Å": 2.84, "bonded": "Mo to 4 Mo; N to 1 Mo; O to 1 Mo"}, "after": {"eV_against_the_top_on_the_structures_mesh": -0.16, "parting_Mo1–O5_Å": 3.05, "bonded": "Mo to 4 Mo; N to 1 Mo; O to 1 Mo (×2)"}}, "at_the_top": {"bonds_to_the_slab_Å": {"Mo1–Mo(s)": [2.57, 2.64, 2.73, 2.79], "N2–Mo(s)": [2.18], "O8–Mo(s)": [2.03]}, "own_bonds_Å": {"Mo1–N2": 2.11, "N2–H3": 1.03, "N2–H4": 1.03, "O5–H6": 0.98, "O5–H7": 0.98, "Mo1–O8": 1.84}, "bader_charge_e": -0.59, "bader_charges_e": {"Mo1": 0.92, "N2": -1.2, "H3": 0.36, "H4": 0.36, "O5": -1.14, "H6": 0.53, "H7": 0.56, "O8": -0.98}, "work_function_eV": {"clean": 4.15, "with_it": 3.98}, "d_band_centre_of_the_bonded_atoms_when_clean_eV": -0.3, "largest_move_of_a_slab_atom_Å": 0.15, "wavenumbers_cm-1": "89i 56 91 119 141 182 199 230 262 354 366 402 425 528 541 671 693 714 1477 1556 3338 3418 3502 3628", "structure_Å": "Mo1 0.00 0.00 1.46; N2 1.45 1.47 1.90; H3 1.15 2.34 2.34; H4 2.35 1.19 2.30; O5 -1.97 1.58 2.76; H6 -2.42 2.34 2.34; H7 -2.59 0.83 2.65; O8 -1.32 -1.26 1.73; Mo(s) 1.53 1.56 -0.28; Mo(s) -1.51 -1.46 -0.28; Mo(s) -1.39 1.48 -0.23; Mo(s) 1.43 -1.35 -0.19"}}, "run_times": ["a search for a fragment's poses with the learned potential PET-MAD (116 atoms): 1,166 s on 16 vCPUs (AMD EPYC).", "a search for a step's saddles with the learned potential PET-MAD (116 atoms): 4,501 s on 16 vCPUs (Intel Xeon).", "rev-vdW-DF2 search for a saddle and its ends in our DFT code, with the learned potential PET-MAD choosing the steps, 2 runs (116 atoms): 2,437 to 4,515 s each on 16 vCPUs (AMD EPYC, Intel Xeon).", "rev-vdW-DF2 relaxation of a slab in our DFT code (108 atoms): 56 s on 16 vCPUs (AMD EPYC).", "rev-vdW-DF2 single point on a slab in our DFT code, with a search for lower electronic states, 3 runs (108 to 116 atoms): 31 to 1,487 s each on 16 vCPUs (AMD EPYC, Intel Xeon).", "r²SCAN+rVV10 single point on a slab in our DFT code, with a search for lower electronic states, 2 runs (108 to 116 atoms): 227 to 582 s each on 16 vCPUs (AMD EPYC, Intel Xeon).", "optB88-vdW single point on a slab in our DFT code, with a search for lower electronic states, 2 runs (108 to 116 atoms): 81 to 95 s each on 16 vCPUs (AMD EPYC, Intel Xeon).", "RPBE single point on a slab in our DFT code, with a search for lower electronic states, 2 runs (108 to 116 atoms): 122 to 179 s each on 16 vCPUs (Intel Xeon).", "searches for saddles and their ends with a learned potential, and not DFT (116 atoms): 31 s on one shared H100.", "rev-vdW-DF2 force constants of an adsorbate by finite differences in our DFT code, 2 runs (116 atoms): 724 to 1,841 s each on 16 vCPUs (AMD EPYC, Intel Xeon)."]}